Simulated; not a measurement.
{"material": "amorphous Zr₆₁Al₂₃Hf₁₆ oxide", "family": "amorphous high-κ oxides", "design": {"base": "Zr", "second": "Hf", "second_percent": 16, "third": "Al", "third_percent": 23, "fourth": null, "fourth_percent": 0, "nitrogen": 0}, "nominal_atomic_percent": {"Al": 7.97, "Hf": 5.55, "O": 65.34, "Zr": 21.14}, "method": "One cell of this glass, which learned potentials quenched from the melt and DFT then relaxed. One cell's values scatter about the glass's. Springs kept the hot anions from pairing. So fast a quench leaves more disorder than a real glass has, and the composition may really crystallise or unmix. VASP then calculated the cells in r²SCAN+rVV10 at one k-point, without spin. A cell counts as relaxed if no force is over 0.15 eV/Å. A learned potential proposes how the ions follow a strain or a field, and directions in which it slides are pinned. That can leave one cell's modulus a fifth too high. The moduli are Voigt's averages, an upper bound. Neighbours are counted within 1.32 times the cation's usual distance to its three nearest anions, and their means are over the cations. The mean bond length averages each kind of bond's median. The formation energy is from the elements' crystals and molecules, whose runs had their own cutoff and k-meshes, with no correction. The electrons' responses are plain r²SCAN's. The spectrum is of independent electrons on a finer mesh, with the empty bands raised by HSE06's shift. Tauc's line is fitted where α is 30,000 to 200,000 per cm, and no gap is given where it ends well below the cells' lowest transitions. The index is at 633 nm, from ε∞ in a finite field, with that spectrum's dispersion.", "check_against_measurements": {"summary": "Against measurements on dense films and bulk glasses of oxides and oxynitrides, this method's mean error, and its root-mean-square error in a change, were: density 1% low and 5% (45 cases); Young's modulus 18% low and 21% (29 cases); index 1% high and 3% (34 cases); dielectric constant κ 3% low and 37% (76 cases); Tauc gap 13% low and 23% (31 cases, and 1 with no value). Over amorphous materials of all sorts, they were 1% high and 2% for 50 bond lengths, and 1% high and 13% for 53 coordination numbers. No formation energy or thermal conductivity was compared.", "properties": {"density": {"bar": "met", "least_change_taken_as_resolved": "12%"}, "Young's modulus": {"bar": "missed, with an error in a change of 21% (23% among films), against a bar of 11% and 64% for predicting no change", "least_change_taken_as_resolved": "26%"}, "refractive index": {"bar": "missed, with an error in a change of 4.1% among films, against a bar of 3.5% and 19% for predicting no change", "least_change_taken_as_resolved": "7%"}, "dielectric constant κ": {"bar": "missed, with an error in a change of 37% (45% among films), against a bar of 15% and 90% for predicting no change", "least_change_taken_as_resolved": "57%"}, "Tauc gap": {"bar": "missed, with an error in a change of 23%, against a bar of 9% and 39% for predicting no change", "least_change_taken_as_resolved": "26%"}, "mean bond length": {"bar": "missed, with an error in a change of 2.7% among films, against a bar of 2% and 22% for predicting no change", "least_change_taken_as_resolved": "4%"}, "mean coordination number": {"bar": "missed, with an error in a change of 13% (15% among films), against a bar of 10% and 69% for predicting no change", "least_change_taken_as_resolved": "17%"}}}, "known_limit": "In the comparison with measurements, five of nine films with much La or Zr had a calculated κ of 1.6 to 1.8 times the measured one, though two of LaLuO₃ had a third too little. So a rise in κ that comes from adding either may not be real.", "atoms_in_the_cell": {"Al": 8, "Hf": 5, "O": 64, "Zr": 21}, "density_g_per_cm3": 5.69, "youngs_modulus_gpa": 134.806, "mean_coordination": 6.0, "mean_bond_length_angstrom": 2.062, "formation_energy_ev_per_atom": -3.574, "static_dielectric_constant": 20.525, "refractive_index": 2.086, "tauc_gap_ev": 5.248, "bulk_modulus_gpa": 123.064, "shear_modulus_gpa": 51.163, "electronic_dielectric_constant": 4.217, "hse06_gap_between_levels_at_gamma_ev": 5.093, "failures": [], "structure_from_the_learned_potential": {"cubic_cell_side_angstrom": 10.582, "positions_angstrom": {"Al": [[10.099, 9.837, 1.702], [6.025, 6.503, 4.241], [1.225, 0.882, 7.594], [3.058, 9.097, 8.503], [0.583, 1.684, 10.366], [9.067, 9.952, 7.186], [4.053, 9.248, 3.374], [1.062, 4.567, 1.091]], "Hf": [[6.017, 1.465, 2.127], [1.475, 9.081, 5.913], [7.702, 5.678, 8.3], [6.201, 8.863, 5.647], [0.851, 4.368, 5.215]], "O": [[10.324, 0.152, 0.228], [7.686, 7.041, 9.865], [2.683, 6.082, 8.887], [7.338, 2.236, 3.498], [4.792, 10.183, 4.806], [0.178, 8.227, 1.801], [4.486, 7.836, 8.722], [9.431, 6.021, 7.245], [5.12, 1.86, 6.334], [5.077, 7.17, 5.651], [7.085, 4.548, 10.138], [7.597, 6.981, 1.893], [10.336, 3.038, 3.832], [7.539, 7.492, 4.657], [2.247, 2.918, 4.511], [9.731, 5.379, 4.67], [0.319, 7.866, 4.532], [5.151, 5.566, 2.929], [4.706, 2.513, 3.446], [4.366, 4.945, 0.308], [9.514, 2.073, 9.605], [3.132, 8.533, 1.934], [1.67, 1.828, 8.961], [0.048, 6.941, 9.566], [4.59, 1.831, 0.564], [5.528, 5.464, 7.757], [7.481, 3.889, 7.369], [7.259, 10.448, 2.954], [6.748, 4.889, 4.932], [1.974, 6.158, 1.307], [9.363, 4.469, 9.117], [1.999, 0.585, 5.961], [3.932, 0.007, 9.168], [2.554, 8.78, 10.18], [10.042, 0.841, 7.238], [8.362, 9.534, 8.699], [4.523, 3.009, 8.509], [0.287, 3.553, 7.004], [4.02, 4.671, 5.586], [5.549, 8.176, 3.433], [7.266, 7.567, 7.261], [1.52, 9.804, 7.952], [2.381, 3.595, 1.96], [0.074, 2.832, 1.168], [2.7, 0.516, 3.271], [2.915, 8.197, 6.908], [7.545, 1.856, 0.824], [5.365, 7.49, 0.582], [8.562, 2.419, 5.594], [5.794, 9.818, 7.403], [7.337, 1.426, 8.516], [7.67, 4.333, 2.099], [4.927, 10.273, 2.042], [6.414, 9.952, 10.428], [9.972, 5.29, 1.147], [1.95, 1.151, 0.895], [1.532, 4.151, 10.009], [2.712, 8.561, 4.353], [1.644, 5.718, 6.599], [10.151, 8.717, 6.656], [8.02, 10.075, 5.716], [10.24, 0.332, 3.102], [8.579, 9.22, 1.013], [1.991, 5.549, 3.883]], "Zr": [[5.414, 1.117, 8.255], [6.656, 8.799, 1.756], [3.655, 1.29, 4.888], [9.449, 7.161, 0.508], [0.669, 5.396, 8.443], [3.635, 4.326, 3.475], [3.715, 6.342, 7.069], [8.329, 3.972, 4.003], [1.237, 1.951, 2.807], [8.553, 0.843, 4.269], [6.407, 8.472, 8.951], [8.323, 0.359, 10.129], [8.736, 3.612, 0.383], [5.651, 3.892, 6.504], [3.383, 6.965, 0.046], [3.481, 3.273, 10.168], [6.282, 5.626, 1.055], [9.103, 2.726, 7.628], [3.392, 10.405, 0.632], [9.255, 7.18, 5.628], [1.654, 7.423, 3.002]]}}, "structure_relaxed_by_dft": {"cubic_cell_side_angstrom": 10.571, "positions_angstrom": {"Al": [[10.116, 9.816, 1.684], [6.004, 6.492, 4.264], [1.221, 0.911, 7.557], [3.036, 9.101, 8.499], [0.593, 1.693, 10.339], [9.074, 9.936, 7.169], [4.036, 9.259, 3.371], [1.056, 4.569, 1.097]], "Hf": [[6.022, 1.466, 2.128], [1.466, 9.075, 5.906], [7.702, 5.682, 8.294], [6.214, 8.879, 5.602], [0.852, 4.346, 5.208]], "O": [[10.341, 0.146, 0.215], [7.68, 7.06, 9.837], [2.691, 6.05, 8.885], [7.359, 2.224, 3.475], [4.791, 10.187, 4.79], [0.187, 8.204, 1.787], [4.467, 7.849, 8.723], [9.435, 6.001, 7.23], [5.067, 1.853, 6.347], [5.073, 7.186, 5.666], [7.089, 4.567, 10.128], [7.602, 6.971, 1.876], [10.312, 2.975, 3.858], [7.53, 7.472, 4.63], [2.254, 2.917, 4.497], [9.725, 5.357, 4.663], [0.311, 7.861, 4.517], [5.144, 5.576, 2.946], [4.709, 2.514, 3.431], [4.355, 4.918, 0.337], [9.514, 2.061, 9.592], [3.124, 8.536, 1.932], [1.684, 1.843, 8.93], [0.032, 6.907, 9.562], [4.608, 1.829, 0.561], [5.521, 5.484, 7.779], [7.463, 3.905, 7.358], [7.267, 10.428, 2.975], [6.721, 4.887, 4.951], [1.982, 6.148, 1.31], [9.343, 4.446, 9.099], [1.984, 0.597, 5.924], [3.926, 0.003, 9.171], [2.53, 8.776, 10.172], [10.028, 0.846, 7.2], [8.352, 9.535, 8.674], [4.547, 3.018, 8.512], [0.28, 3.534, 6.988], [4.021, 4.672, 5.584], [5.533, 8.177, 3.441], [7.282, 7.559, 7.228], [1.514, 9.823, 7.932], [2.368, 3.594, 1.962], [0.059, 2.821, 1.174], [2.716, 0.495, 3.239], [2.892, 8.189, 6.917], [7.549, 1.839, 0.819], [5.352, 7.477, 0.601], [8.5, 2.433, 5.594], [5.79, 9.817, 7.375], [7.336, 1.436, 8.5], [7.624, 4.307, 2.099], [4.94, 10.259, 2.035], [6.413, 9.932, 10.407], [9.955, 5.276, 1.167], [1.969, 1.194, 0.87], [1.509, 4.134, 10.009], [2.71, 8.549, 4.357], [1.644, 5.702, 6.584], [10.149, 8.688, 6.661], [8.035, 10.057, 5.702], [10.257, 0.317, 3.077], [8.58, 9.223, 1.013], [1.985, 5.535, 3.884]], "Zr": [[5.406, 1.101, 8.265], [6.65, 8.789, 1.759], [3.658, 1.298, 4.879], [9.428, 7.153, 0.521], [0.67, 5.376, 8.429], [3.633, 4.327, 3.465], [3.709, 6.348, 7.062], [8.292, 3.974, 4.031], [1.229, 1.938, 2.8], [8.584, 0.852, 4.259], [6.405, 8.47, 8.916], [8.33, 0.351, 10.118], [8.724, 3.6, 0.39], [5.609, 3.88, 6.565], [3.384, 6.972, 0.046], [3.464, 3.259, 10.167], [6.264, 5.607, 1.068], [9.071, 2.726, 7.621], [3.384, 10.391, 0.647], [9.241, 7.164, 5.622], [1.653, 7.409, 3.009]]}}, "run_times": ["melt and quench on the learned potential PET-MAD-S 1.6 (with VASP's single points, to correct its pressure), 6 runs (98 to 101 atoms): 4,146 to 7,650 s each on 4 vCPUs (AMD EPYC, Intel Xeon).", "r²SCAN+rVV10 relaxation in VASP, 6 runs (98 to 101 atoms): 244 to 600 s each on 16 vCPUs (AMD EPYC, Intel Xeon).", "r²SCAN response to a field in VASP, 4 runs (98 to 101 atoms): 960 to 2,057 s each on 16 vCPUs (AMD EPYC, Intel Xeon).", "r²SCAN+rVV10 force constants in VASP, 4 runs (98 to 101 atoms): 568 to 1,031 s each on 16 vCPUs (AMD EPYC, Intel Xeon).", "r²SCAN+rVV10 elastic constants in VASP, 6 runs (98 to 101 atoms): 828 to 1,338 s each on 16 vCPUs (AMD EPYC, Intel Xeon).", "HSE06 levels in VASP, 4 runs (98 to 101 atoms): 306 to 355 s each on 16 vCPUs (AMD EPYC).", "r²SCAN optical spectrum in VASP, 4 runs (98 to 101 atoms): 718 to 1,359 s each on 16 vCPUs (AMD EPYC)."]}